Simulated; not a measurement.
{"formula": "BiTa7O19", "space_group": "P-6c2", "property": "Bader charges", "method": {"name": "r²SCAN, with Bader's analysis of the density", "program": "our DFT code", "known_error": "In our tests on over 100 crystals, our DFT code's and VASP's mean charges of an element differed by 0.01 e in the median, and by about 0.3 e at most, in perchlorates, where our DFT code's match a calculation with all the electrons."}, "notes": ["Sites are numbered by element in the order of the structure's list, and are given only where an element's atoms differ by 0.05 e or more.", "A Bader charge is not an oxidation state: in a salt it's usually smaller, and in an alloy it also counts how the atoms share the space.", "Our own script averages the atoms' charges, and gives any maximum of the density on a bond between two like atoms of a non-metal or metalloid to those atoms.", "The values leave out spin–orbit coupling.", "The remaining notes are on the crystal's structure and ground state.", "With spin–orbit coupling a gap in r²SCAN is usually too narrow, so it needn't be nearer the real one than the gap without."], "caution": "The crystal's structure or ground state is in some doubt; see the notes after the results.", "values": {"mean_charges_e": {"Bi": 2.1, "Ta": 3.07, "O": -1.24}, "charges_of_unlike_sites_e": {"O1": -1.29, "O2": -1.25, "O3": -1.18, "O4": -1.27, "O5": -1.23}, "mean_basin_volumes_Å3": {"Bi": 18.1, "Ta": 8.9, "O": 13.1}}, "structure": {"cell": {"a": 6.226, "c": 20.055}, "sites": [["Bi", "2a", 0, 0, 0], ["Ta", "2c", "1/3", "2/3", 0], ["Ta", "12l", 0.0265, 0.3341, 0.1564], ["O", "4g", 0, 0, 0.134], ["O", "4h", "1/3", "2/3", 0.1669], ["O", "6k", 0.0436, 0.2921, 0.25], ["O", "12l", 0.099, 0.3832, 0.0571], ["O", "12l", 0.4209, 0.0875, 0.6537]], "relaxed_in": "r²SCAN", "starting_structure": "a measured one from the Crystallography Open Database"}, "ground_state": {"method": "r²SCAN", "program": "our DFT code", "energy_above_hull_meV_per_atom": 0, "magnetic_order": "none"}, "notes_on_the_results": {"notes": ["The remaining notes are on the crystal's structure and ground state.", "The ground state's band edges weren't searched for again with spin–orbit coupling, so its gap with that may be too wide.", "Without spin–orbit coupling, a wide gap in r²SCAN of an oxide of Bi is typically within about 10% of the measured edge of absorption."]}, "run_times": {"this_property": ["Our DFT code, r²SCAN single point with Bader charges (54 atoms, 72 k-points): 34 s on 16 vCPUs (AMD EPYC)."]}}